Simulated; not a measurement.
{"material": "amorphous Ge₄₉S₅₁", "nominal_atomic_percent": {"Ge": 49.0, "S": 51.0}, "how_its_cells_were_made": "A learned potential (a NEP) cooled 6 melts of about 100 atoms (starting temperature 1200 K) at 0.7 K/ps, under 0.3 GPa, and another, PET-MAD, annealed them. VASP, in r²SCAN+rVV10 without spin, then relaxed each glass's atoms and volume at 0 K. The melts were cooled under a load, which was chosen to bring six trial glasses near their measured densities. So fast a quench leaves more disorder than a real glass has, and the composition may really crystallise or unmix.", "cell": "Number 5 of 6. One cell's values scatter about the glass's.", "atoms_in_the_cell": {"Ge": 49, "S": 51}, "structure": {"method": "A learned potential's quench, last relaxed in r²SCAN+rVV10 by our DFT code.", "cubic_cell_side_angstrom": 13.301, "positions_angstrom": {"Ge": [[3.07, 6.87, 0.23], [5.18, 9.04, 3.5], [9.82, 7.56, 8.95], [0.05, 12.07, 11.09], [8.77, 11.97, 2.93], [1.55, 6.28, 9.49], [9.39, 8.21, 12.55], [5.97, 3.69, 10.14], [4.71, 12.07, 12.67], [7.9, 3.93, 1.96], [1.09, 10.56, 8.02], [7.3, 10.97, 1.06], [6.54, 11.91, 7.73], [1.12, 5.22, 12.58], [8.63, 5.4, 5.24], [4.19, 1.35, 2.05], [9.36, 10.8, 5.11], [3.04, 3.56, 2.03], [11.72, 3.37, 6.0], [0.13, 2.79, 7.71], [6.47, 3.73, 6.92], [11.17, 12.97, 7.79], [11.77, 0.17, 4.38], [3.82, 1.23, 8.36], [0.95, 5.32, 5.65], [0.54, 7.98, 4.91], [9.71, 4.76, 11.72], [12.32, 8.74, 1.34], [2.16, 12.66, 7.19], [8.37, 5.61, 9.83], [12.71, 2.58, 10.08], [10.45, 8.4, 5.18], [5.87, 5.6, 2.37], [9.92, 1.11, 12.06], [1.96, 12.65, 4.65], [11.7, 6.8, 7.27], [5.65, 12.3, 4.64], [2.58, 5.35, 3.68], [0.34, 1.17, 0.17], [4.88, 0.16, 10.51], [10.48, 5.37, 2.05], [12.17, 4.21, 11.86], [5.0, 7.52, 8.77], [2.83, 9.23, 4.53], [2.28, 9.59, 9.99], [6.65, 1.52, 1.77], [5.67, 9.54, 7.1], [12.8, 11.99, 1.25], [8.81, 10.58, 10.4]], "S": [[1.03, 7.94, 10.88], [3.14, 0.14, 0.55], [5.36, 2.14, 11.58], [7.41, 0.44, 3.69], [0.87, 0.96, 11.09], [2.18, 7.14, 2.32], [13.19, 8.95, 7.0], [10.48, 1.54, 5.6], [4.44, 9.33, 10.21], [9.28, 6.92, 3.69], [8.96, 6.16, 0.12], [4.61, 3.9, 8.43], [8.15, 3.51, 4.25], [7.04, 12.37, 9.9], [2.8, 7.07, 7.86], [8.7, 9.38, 8.34], [10.78, 1.53, 9.79], [11.66, 11.62, 5.57], [5.96, 7.82, 1.76], [7.93, 3.47, 8.97], [12.6, 4.28, 4.22], [6.85, 13.14, 0.18], [4.73, 5.54, 4.34], [10.04, 9.33, 1.05], [10.16, 4.76, 6.86], [12.09, 9.2, 3.66], [5.35, 11.09, 2.48], [0.09, 0.54, 7.33], [0.49, 0.86, 3.75], [8.55, 2.97, 12.33], [1.19, 3.31, 0.75], [6.81, 9.22, 5.08], [7.11, 6.09, 6.68], [2.35, 4.57, 10.69], [4.37, 4.84, 0.65], [3.62, 10.4, 6.34], [10.73, 13.16, 2.36], [11.7, 11.79, 12.51], [12.47, 11.15, 9.27], [10.93, 8.0, 10.94], [1.97, 3.4, 6.7], [2.01, 10.95, 3.23], [7.54, 8.97, 11.66], [5.69, 0.64, 7.12], [11.64, 2.39, 13.28], [12.32, 6.42, 1.29], [1.94, 11.09, 11.71], [6.42, 5.69, 11.03], [12.8, 5.51, 8.97], [3.87, 0.68, 4.23], [8.48, 12.29, 6.59]]}}, "density": {"method": "The volume that VASP's r²SCAN+rVV10 gave after the learned potential's quench.", "known_error": "It was about 4% under the measured density in 32 chalcogenide glasses and films.", "g_per_cm3": 3.67}, "thermal_conductivity": {"method": "Calculated by the harmonic theory of Allen and Feldman, in r²SCAN+rVV10 without spin, by our plane-wave PAW DFT code. That relaxed the cell's atoms again at its volume, to 0.003 eV/Å, and found its force constants by perturbation theory, at 300 eV and Γ. They were interpolated to 4×4×4 wavevectors, with the long-ranged forces of the Born charges. A mode's diffusivity sums its couplings to the others by the heat flux, and we gave that sum's delta function a Gaussian's standard deviation of 0.56 meV, which is four spacings of the lower half of the modes. The modes have Bose–Einstein statistics, and the structure is frozen at every temperature. Anharmonicity, the long free paths of sound waves, any electrons' heat and a film's interfaces are left out.", "known_error": "It usually reads low, and it failed its check on changes. For about 35 chalcogenide glasses and films at room temperature, it gave a median of about 0.75 of the measured value, and 0.6 to 1.15 for eight in ten. Most bulk selenides read about 0.7, as did Ge₂Sb₂Te₅, the best-measured film, while one laboratory's films and two Te-rich glasses mostly read high. It followed the changes among bulk Ge–Ga–Se glasses, but among like tellurides it did worse than assuming none. Other temperatures are unchecked, and many such glasses soften or crystallise below 600 K.", "at_300_k_w_per_m_k": 0.265, "along_x_y_and_z_at_300_k_w_per_m_k": [0.261, 0.275, 0.259], "by_temperature_w_per_m_k": {"100 K": 0.214, "150 K": 0.241, "200 K": 0.254, "250 K": 0.261, "300 K": 0.265, "400 K": 0.27, "500 K": 0.272, "600 K": 0.273}}, "dielectric_response": {"method": "Perturbation theory in r²SCAN+rVV10 by our DFT code, on one shifted k-point, with the ions' part from the harmonic modes at Γ. One soft mode can dominate that part in a cell.", "known_error": "These weren't checked against measurements, and defect levels in a quenched cell's gap can inflate them. In 99 chalcogenide cells the electronic constant was a median 6% above that of a method in VASP, and the static one 9%. In this cell, the program warned that the k-points may be too few for this response.", "electronic_dielectric_constant": 10.1, "static_dielectric_constant": 26.7, "mean_born_charges_e": {"Ge": 2.25, "S": -2.16}}, "run_times": ["r²SCAN+rVV10 relaxation, perturbation theory with a field and Allen–Feldman sums in our DFT code (100 atoms): 590 s on 16 vCPUs (AMD EPYC)."]}